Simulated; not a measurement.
{"material": "amorphous Pr₀.₉Sr₀.₁O₁.₄₅ on GaN", "family": "amorphous insulators on GaN and silicon carbide", "design": {"channel": "GaN", "host": "Pr", "guest": "Sr", "share": 0.1, "nitrogen": 0}, "what": "one periodic stack of partly crystallised Pr₀.₉Sr₀.₁O₁.₄₅ and GaN(0001), with two interfaces", "formula": "Ga120Pr36Sr4H18N120O67", "method": "Quenched from the melt with the learned potential PET-MAD, and partly relaxed in r²SCAN (our DFT code) with the channel's inner planes held. The barriers use this stack's line-up, HSE06 edges for the channel, and dielectric-dependent PBE0 edges for the vibrating glass. The channel is two mirrored halves, whose backs are capped with hydrogen and face each other across a gap.", "check_against_measurements": {"summary": "Barriers for holes were compared with 18 photoemission values from three groups, mostly of simple oxides on GaN. A change of insulator within one group's values was 0.63 eV off, against 1.03 eV for predicting no change, but among the metal oxides alone it was hardly better than predicting no change. Barriers for electrons failed the same check (1.6 eV off, no better than no change), and oxynitrides, the interface's own dipole and the other properties are unchecked.", "properties": {"barrier for holes": {"bar": "missed, with an error in a change of 0.63 eV, where 0.5 was allowed and predicting no change gives 1.03", "least_change_taken_as_resolved": "0.65 eV"}}, "failed": {"barrier for electrons": "an error in a change of 1.63 eV, against a bar of 0.50 and 1.60 for predicting no change"}}, "known_limit": "Against 12 measured cases on GaN and SiC, ten of this method's conduction edges were within about 0.8 eV, as often high as low. MgO's was about 3 eV too low, and that of an oxide of Al and Ti 1.5 eV too high. So a change in the barrier for electrons between insulators was no better than predicting none. Where our DFT code holds a lanthanide's 4f shell in the core, it uses pslibrary's PAW files with an added f projector. That projector was set by agreement with VASP, so a repeat in VASP isn't wholly independent.", "caveats": ["The learned potential treated Pr as La. DFT has Pr with its 4f shell in the core, so the edges leave out any 4f levels.", "By our own rule, a cell is partly crystallised if its cations' strongest Bragg peak is over half a perfect crystal's. Glassy ones have 0.15 to 0.4 of it, and some lie between.", "The hybrid's gaps of these glasses can miss those of real films by about 2 eV either way. Silica's is 9.9 eV against a measured 8.9 (Afanas'ev and Stesmans, 2000), and MgO's barriers on GaN are 2.3 eV for holes and 0.1 for electrons, against a measured 1.2 and 2.8 (Supardan and colleagues, 2019)."], "caution": "Some of these results are doubtful; see the notes after them.", "quench_ps": 13.8, "partly_crystallised": true, "strongest_bragg_peak_of_the_cations": 0.687, "barriers_ev": {"electrons": 1.877, "holes": -0.131}, "r2scan_gap_at_one_k_point_ev": 1.67, "largest_force_left_ev_angstrom": 0.305, "structure_from_learned_potential": {"lattice_angstrom": [[9.567, 5.524, 0.0], [-9.567, 5.524, 0.0], [0.0, 0.0, 49.621]], "sites_fractional": [["Ga", 0.9935, 0.4976, 0.5663], ["Ga", 0.1678, 0.8387, 0.5671], ["Ga", 0.9964, 0.0023, 0.5682], ["Ga", 0.1706, 0.3437, 0.5673], ["Ga", 0.3337, 0.6697, 0.5571], ["Ga", 0.3284, 0.1734, 0.5664], ["Ga", 0.5013, 0.5022, 0.5545], ["Ga", 0.6531, 0.8194, 0.5685], ["Ga", 0.4995, 0.0023, 0.5653], ["Ga", 0.664, 0.3354, 0.5681], ["Ga", 0.8318, 0.6643, 0.5658], ["Ga", 0.8309, 0.1652, 0.5588], ["N", 0.1639, 0.6671, 0.5532], ["N", 0.3328, 0.0059, 0.5533], ["N", 0.1608, 0.1716, 0.5534], ["N", 0.3336, 0.5029, 0.5502], ["N", 0.5004, 0.8363, 0.5515], ["N", 0.4985, 0.3329, 0.5518], ["N", 0.6689, 0.6694, 0.551], ["N", 0.8229, 0.9919, 0.5544], ["N", 0.6657, 0.1703, 0.5526], ["N", 0.8297, 0.4974, 0.5525], ["N", 0.9997, 0.8361, 0.5537], ["N", 0.9997, 0.3336, 0.5528], ["Ga", 0.1637, 0.6672, 0.5125], ["Ga", 0.3325, 0.0005, 0.5137], ["Ga", 0.1656, 0.1667, 0.5139], ["Ga", 0.3309, 0.4984, 0.5105], ["Ga", 0.5029, 0.8361, 0.5121], ["Ga", 0.5, 0.3295, 0.512], ["Ga", 0.6706, 0.6703, 0.5117], ["Ga", 0.8329, 0.9972, 0.5133], ["Ga", 0.6653, 0.1677, 0.5126], ["Ga", 0.8322, 0.4994, 0.5135], ["Ga", 0.0004, 0.8342, 0.514], ["Ga", 0.0016, 0.3349, 0.5127], ["N", 0.0, 0.5, 0.5002], ["N", 0.1667, 0.8333, 0.5002], ["N", 0.0, 0.0, 0.5002], ["N", 0.1667, 0.3333, 0.5002], ["N", 0.3333, 0.6667, 0.5002], ["N", 0.3333, 0.1667, 0.5002], ["N", 0.5, 0.5, 0.5002], ["N", 0.6667, 0.8333, 0.5002], ["N", 0.5, 0.0, 0.5002], ["N", 0.6667, 0.3333, 0.5002], ["N", 0.8333, 0.6667, 0.5002], ["N", 0.8333, 0.1667, 0.5002], ["Ga", 0.0, 0.5, 0.4608], ["Ga", 0.1667, 0.8333, 0.4608], ["Ga", 0.0, 0.0, 0.4608], ["Ga", 0.1667, 0.3333, 0.4608], ["Ga", 0.3333, 0.6667, 0.4608], ["Ga", 0.3333, 0.1667, 0.4608], ["Ga", 0.5, 0.5, 0.4608], ["Ga", 0.6667, 0.8333, 0.4608], ["Ga", 0.5, 0.0, 0.4608], ["Ga", 0.6667, 0.3333, 0.4608], ["Ga", 0.8333, 0.6667, 0.4608], ["Ga", 0.8333, 0.1667, 0.4608], ["N", 0.1667, 0.6667, 0.4479], ["N", 0.3333, 1.0, 0.4479], ["N", 0.1667, 0.1667, 0.4479], ["N", 0.3333, 0.5, 0.4479], ["N", 0.5, 0.8333, 0.4479], ["N", 0.5, 0.3333, 0.4479], ["N", 0.6667, 0.6667, 0.4479], ["N", 0.8333, 1.0, 0.4479], ["N", 0.6667, 0.1667, 0.4479], ["N", 0.8333, 0.5, 0.4479], ["N", 0.0, 0.8333, 0.4479], ["N", 1.0, 0.3333, 0.4479], ["Ga", 0.1667, 0.6667, 0.4084], ["Ga", 0.3333, 1.0, 0.4084], ["Ga", 0.1667, 0.1667, 0.4084], ["Ga", 0.3333, 0.5, 0.4084], ["Ga", 0.5, 0.8333, 0.4084], ["Ga", 0.5, 0.3333, 0.4084], ["Ga", 0.6667, 0.6667, 0.4084], ["Ga", 0.8333, 1.0, 0.4084], ["Ga", 0.6667, 0.1667, 0.4084], ["Ga", 0.8333, 0.5, 0.4084], ["Ga", 0.0, 0.8333, 0.4084], ["Ga", 1.0, 0.3333, 0.4084], ["N", 0.0, 0.5, 0.3955], ["N", 0.1667, 0.8333, 0.3955], ["N", 0.0, 0.0, 0.3955], ["N", 0.1667, 0.3333, 0.3955], ["N", 0.3333, 0.6667, 0.3955], ["N", 0.3333, 0.1667, 0.3955], ["N", 0.5, 0.5, 0.3955], ["N", 0.6667, 0.8333, 0.3955], ["N", 0.5, 0.0, 0.3955], ["N", 0.6667, 0.3333, 0.3955], ["N", 0.8333, 0.6667, 0.3955], ["N", 0.8333, 0.1667, 0.3955], ["Ga", 0.0, 0.5, 0.3561], ["Ga", 0.1667, 0.8333, 0.3561], ["Ga", 0.0, 0.0, 0.3561], ["Ga", 0.1667, 0.3333, 0.3561], ["Ga", 0.3333, 0.6667, 0.3561], ["Ga", 0.3333, 0.1667, 0.3561], ["Ga", 0.5, 0.5, 0.3561], ["Ga", 0.6667, 0.8333, 0.3561], ["Ga", 0.5, 0.0, 0.3561], ["Ga", 0.6667, 0.3333, 0.3561], ["Ga", 0.8333, 0.6667, 0.3561], ["Ga", 0.8333, 0.1667, 0.3561], ["N", 0.1667, 0.6667, 0.3432], ["N", 0.3333, 1.0, 0.3432], ["N", 0.1667, 0.1667, 0.3432], ["N", 0.3333, 0.5, 0.3432], ["N", 0.5, 0.8333, 0.3432], ["N", 0.5, 0.3333, 0.3432], ["N", 0.6667, 0.6667, 0.3432], ["N", 0.8333, 1.0, 0.3432], ["N", 0.6667, 0.1667, 0.3432], ["N", 0.8333, 0.5, 0.3432], ["N", 0.0, 0.8333, 0.3432], ["N", 1.0, 0.3333, 0.3432], ["H", 0.3333, 1.0, 0.3226], ["H", 0.1667, 0.1667, 0.3226], ["H", 0.3333, 0.5, 0.3226], ["H", 0.5, 0.8333, 0.3226], ["H", 0.6667, 0.6667, 0.3226], ["H", 0.6667, 0.1667, 0.3226], ["H", 0.8333, 0.5, 0.3226], ["H", 0.0, 0.8333, 0.3226], ["H", 1.0, 0.3333, 0.3226], ["Ga", 0.9986, 0.4939, 0.001], ["Ga", 0.1707, 0.8241, 0.9987], ["Ga", 0.0034, 0.9942, 0.9987], ["Ga", 0.1727, 0.3313, 0.9996], ["Ga", 0.3477, 0.6683, 0.0001], ["Ga", 0.3332, 0.1575, 0.0013], ["Ga", 0.5007, 0.4972, 0.0109], ["Ga", 0.6766, 0.8289, 0.9967], ["Ga", 0.5073, 0.9979, 0.9955], ["Ga", 0.6657, 0.3375, 0.9966], ["Ga", 0.8342, 0.661, 0.0105], ["Ga", 0.8392, 0.1622, 0.9975], ["N", 0.1726, 0.6601, 0.0123], ["N", 0.3366, 0.9903, 0.0121], ["N", 0.1676, 0.1618, 0.0129], ["N", 0.3344, 0.4979, 0.0148], ["N", 0.5131, 0.8365, 0.0117], ["N", 0.501, 0.3294, 0.0139], ["N", 0.6685, 0.6646, 0.015], ["N", 0.8373, 0.9955, 0.0118], ["N", 0.6707, 0.1698, 0.0096], ["N", 0.8315, 0.4928, 0.0144], ["N", 0.0043, 0.8278, 0.0132], ["N", 0.004, 0.3291, 0.0124], ["Ga", 0.1676, 0.6662, 0.0519], ["Ga", 0.3346, 0.9977, 0.0517], ["Ga", 0.1666, 0.1664, 0.0521], ["Ga", 0.3298, 0.4997, 0.054], ["Ga", 0.5024, 0.8352, 0.0513], ["Ga", 0.5005, 0.3295, 0.0536], ["Ga", 0.667, 0.6698, 0.055], ["Ga", 0.8338, 0.9999, 0.0513], ["Ga", 0.6671, 0.1662, 0.0504], ["Ga", 0.8328, 0.4955, 0.0538], ["Ga", 0.0043, 0.8367, 0.0533], ["Ga", 0.9999, 0.3315, 0.0519], ["N", 0.0, 0.5, 0.0652], ["N", 0.1667, 0.8333, 0.0652], ["N", 0.0, 0.0, 0.0652], ["N", 0.1667, 0.3333, 0.0652], ["N", 0.3333, 0.6667, 0.0652], ["N", 0.3333, 0.1667, 0.0652], ["N", 0.5, 0.5, 0.0652], ["N", 0.6667, 0.8333, 0.0652], ["N", 0.5, 0.0, 0.0652], ["N", 0.6667, 0.3333, 0.0652], ["N", 0.8333, 0.6667, 0.0652], ["N", 0.8333, 0.1667, 0.0652], ["Ga", 0.0, 0.5, 0.1047], ["Ga", 0.1667, 0.8333, 0.1047], ["Ga", 0.0, 0.0, 0.1047], ["Ga", 0.1667, 0.3333, 0.1047], ["Ga", 0.3333, 0.6667, 0.1047], ["Ga", 0.3333, 0.1667, 0.1047], ["Ga", 0.5, 0.5, 0.1047], ["Ga", 0.6667, 0.8333, 0.1047], ["Ga", 0.5, 0.0, 0.1047], ["Ga", 0.6667, 0.3333, 0.1047], ["Ga", 0.8333, 0.6667, 0.1047], ["Ga", 0.8333, 0.1667, 0.1047], ["N", 0.1667, 0.6667, 0.1176], ["N", 0.3333, 1.0, 0.1176], ["N", 0.1667, 0.1667, 0.1176], ["N", 0.3333, 0.5, 0.1176], ["N", 0.5, 0.8333, 0.1176], ["N", 0.5, 0.3333, 0.1176], ["N", 0.6667, 0.6667, 0.1176], ["N", 0.8333, 1.0, 0.1176], ["N", 0.6667, 0.1667, 0.1176], ["N", 0.8333, 0.5, 0.1176], ["N", 0.0, 0.8333, 0.1176], ["N", 1.0, 0.3333, 0.1176], ["Ga", 0.1667, 0.6667, 0.157], ["Ga", 0.3333, 1.0, 0.157], ["Ga", 0.1667, 0.1667, 0.157], ["Ga", 0.3333, 0.5, 0.157], ["Ga", 0.5, 0.8333, 0.157], ["Ga", 0.5, 0.3333, 0.157], ["Ga", 0.6667, 0.6667, 0.157], ["Ga", 0.8333, 1.0, 0.157], ["Ga", 0.6667, 0.1667, 0.157], ["Ga", 0.8333, 0.5, 0.157], ["Ga", 0.0, 0.8333, 0.157], ["Ga", 1.0, 0.3333, 0.157], ["N", 0.0, 0.5, 0.1699], ["N", 0.1667, 0.8333, 0.1699], ["N", 0.0, 0.0, 0.1699], ["N", 0.1667, 0.3333, 0.1699], ["N", 0.3333, 0.6667, 0.1699], ["N", 0.3333, 0.1667, 0.1699], ["N", 0.5, 0.5, 0.1699], ["N", 0.6667, 0.8333, 0.1699], ["N", 0.5, 0.0, 0.1699], ["N", 0.6667, 0.3333, 0.1699], ["N", 0.8333, 0.6667, 0.1699], ["N", 0.8333, 0.1667, 0.1699], ["Ga", 0.0, 0.5, 0.2094], ["Ga", 0.1667, 0.8333, 0.2094], ["Ga", 0.0, 0.0, 0.2094], ["Ga", 0.1667, 0.3333, 0.2094], ["Ga", 0.3333, 0.6667, 0.2094], ["Ga", 0.3333, 0.1667, 0.2094], ["Ga", 0.5, 0.5, 0.2094], ["Ga", 0.6667, 0.8333, 0.2094], ["Ga", 0.5, 0.0, 0.2094], ["Ga", 0.6667, 0.3333, 0.2094], ["Ga", 0.8333, 0.6667, 0.2094], ["Ga", 0.8333, 0.1667, 0.2094], ["N", 0.1667, 0.6667, 0.2223], ["N", 0.3333, 1.0, 0.2223], ["N", 0.1667, 0.1667, 0.2223], ["N", 0.3333, 0.5, 0.2223], ["N", 0.5, 0.8333, 0.2223], ["N", 0.5, 0.3333, 0.2223], ["N", 0.6667, 0.6667, 0.2223], ["N", 0.8333, 1.0, 0.2223], ["N", 0.6667, 0.1667, 0.2223], ["N", 0.8333, 0.5, 0.2223], ["N", 0.0, 0.8333, 0.2223], ["N", 1.0, 0.3333, 0.2223], ["H", 0.3333, 1.0, 0.2428], ["H", 0.1667, 0.1667, 0.2428], ["H", 0.3333, 0.5, 0.2428], ["H", 0.5, 0.8333, 0.2428], ["H", 0.6667, 0.6667, 0.2428], ["H", 0.6667, 0.1667, 0.2428], ["H", 0.8333, 0.5, 0.2428], ["H", 0.0, 0.8333, 0.2428], ["H", 1.0, 0.3333, 0.2428], ["Sr", 0.5518, 0.4965, 0.6198], ["O", 0.8615, 0.1624, 0.9606], ["O", 0.5918, 0.753, 0.6026], ["Pr", 0.2003, 0.6257, 0.6267], ["O", 0.7775, 0.6649, 0.8627], ["O", 0.9963, 0.4955, 0.6026], ["O", 0.7914, 0.4426, 0.8223], ["O", 0.0177, 0.9685, 0.9628], ["O", 0.166, 0.0131, 0.649], ["O", 0.3128, 0.1737, 0.8263], ["Pr", 0.0685, 0.238, 0.757], ["Pr", 0.8474, 0.1642, 0.6875], ["O", 0.1501, 0.4877, 0.6624], ["O", 0.6498, 0.9219, 0.6804], ["Pr", 0.2666, 0.686, 0.7581], ["O", 0.2921, 0.4005, 0.8622], ["Pr", 0.1378, 0.7554, 0.8818], ["Pr", 0.3707, 0.0489, 0.6282], ["O", 0.0217, 0.3276, 0.7213], ["O", 0.0482, 0.2993, 0.8258], ["O", 0.1047, 0.7106, 0.7932], ["O", 0.1787, 0.8389, 0.6043], ["Pr", 0.8064, 0.3416, 0.74], ["O", 0.3018, 0.2227, 0.9189], ["Pr", 0.9749, 0.8053, 0.6295], ["Pr", 0.0023, 0.7976, 0.7497], ["O", 0.6836, 0.0765, 0.7284], ["O", 0.5474, 0.3556, 0.8644], ["O", 0.8812, 0.255, 0.7743], ["Pr", 0.1743, 0.5677, 0.9412], ["O", 0.3791, 0.3685, 0.6611], ["O", 0.0477, 0.1297, 0.8855], ["Pr", 0.606, 0.0227, 0.7738], ["O", 0.7019, 0.7861, 0.9621], ["O", 0.2045, 0.464, 0.7771], ["Pr", 0.4332, 0.923, 0.7003], ["O", 0.6983, 0.5133, 0.6547], ["O", 0.6643, 0.864, 0.8844], ["Pr", 0.2445, 0.9461, 0.8101], ["O", 0.3771, 0.9394, 0.7614], ["Pr", 0.9981, 0.4552, 0.807], ["O", 0.9358, 0.9192, 0.7189], ["Pr", 0.5562, 0.2943, 0.8136], ["O", 0.5232, 0.5478, 0.8184], ["Pr", 0.5341, 0.5767, 0.8678], ["Sr", 0.8731, 0.6903, 0.8169], ["Pr", 0.8978, 0.9007, 0.8751], ["O", 0.0629, 0.1845, 0.6743], ["O", 0.0282, 0.6495, 0.6501], ["Pr", 0.2994, 0.1786, 0.874], ["O", 0.5076, 0.9852, 0.9581], ["O", 0.2939, 0.6593, 0.7123], ["Pr", 0.0626, 0.1585, 0.9354], ["O", 0.3646, 0.1684, 0.9657], ["O", 0.7718, 0.2472, 0.8875], ["Pr", 0.5691, 0.3923, 0.6896], ["O", 0.3291, 0.2036, 0.6026], ["O", 0.233, 0.2397, 0.7254], ["O", 0.3973, 0.8789, 0.6537], ["O", 0.9872, 0.0097, 0.6048], ["Pr", 0.5514, 0.7973, 0.9307], ["Pr", 0.8118, 0.3079, 0.9358], ["Pr", 0.3712, 0.157, 0.7496], ["O", 0.5122, 0.0575, 0.8193], ["Sr", 0.6834, 0.8091, 0.7186], ["O", 0.9895, 0.576, 0.7404], ["O", 0.0756, 0.8746, 0.8459], ["O", 0.3557, 0.0038, 0.8867], ["O", 0.9431, 0.5806, 0.9117], ["Pr", 0.1479, 0.0411, 0.695], ["O", 0.1539, 0.7975, 0.9614], ["Pr", 0.1527, 0.219, 0.6312], ["O", 0.2111, 0.4121, 0.6017], ["Pr", 0.7926, 0.4579, 0.8722], ["O", 0.5201, 0.7751, 0.761], ["O", 0.5537, 0.5413, 0.7195], ["Pr", 0.0547, 0.3381, 0.8725], ["O", 0.4244, 0.1334, 0.7011], ["Pr", 0.8195, 0.4059, 0.6366], ["O", 0.6637, 0.3875, 0.9609], ["O", 0.1535, 0.011, 0.7733], ["Pr", 0.325, 0.996, 0.936], ["Pr", 0.5524, 0.5806, 0.7697], ["O", 0.4142, 0.3376, 0.7782], ["O", 0.7801, 0.1708, 0.643], ["Pr", 0.445, 0.3971, 0.9462], ["Pr", 0.2827, 0.3663, 0.8151], ["O", 0.303, 0.7445, 0.9109], ["O", 0.3824, 0.656, 0.9644], ["O", 0.0286, 0.8671, 0.9086], ["O", 0.9672, 0.4942, 0.9649], ["Sr", 0.5774, 0.0339, 0.8682], ["O", 0.5089, 0.9933, 0.6014], ["O", 0.6396, 0.3303, 0.6042], ["O", 0.0395, 0.3552, 0.9191], ["O", 0.5129, 0.5756, 0.9152], ["Pr", 0.0637, 0.5995, 0.6949], ["Pr", 0.9276, 0.7286, 0.9447], ["O", 0.7893, 0.7005, 0.7721], ["O", 0.6008, 0.2397, 0.7672], ["O", 0.1687, 0.8419, 0.7094], ["O", 0.8086, 0.3703, 0.691], ["Pr", 0.2564, 0.421, 0.6953], ["Pr", 0.6258, 0.9341, 0.6344], ["O", 0.2131, 0.3502, 0.9632], ["O", 0.8069, 0.6485, 0.6017], ["O", 0.0377, 0.5407, 0.8557]]}, "structure_after_r2scan": {"lattice_angstrom": [[9.567, 5.524, 0.0], [-9.567, 5.524, 0.0], [0.0, 0.0, 49.621]], "sites_fractional": [["Ga", 0.9917, 0.4978, 0.5671], ["Ga", 0.1657, 0.8388, 0.5674], ["Ga", 0.9964, 0.004, 0.5685], ["Ga", 0.17, 0.3442, 0.5681], ["Ga", 0.3341, 0.67, 0.5592], ["Ga", 0.3278, 0.1742, 0.5672], ["Ga", 0.5003, 0.5028, 0.5555], ["Ga", 0.6537, 0.823, 0.5692], ["Ga", 0.4974, 0.0031, 0.5661], ["Ga", 0.6638, 0.3366, 0.5683], ["Ga", 0.8292, 0.6648, 0.5663], ["Ga", 0.8306, 0.1663, 0.5598], ["N", 0.1639, 0.6676, 0.5536], ["N", 0.3309, 0.0062, 0.5533], ["N", 0.161, 0.173, 0.5534], ["N", 0.3327, 0.5033, 0.5504], ["N", 0.4991, 0.8373, 0.5519], ["N", 0.4973, 0.3335, 0.5518], ["N", 0.6666, 0.6709, 0.5512], ["N", 0.8232, 0.9938, 0.5541], ["N", 0.6649, 0.1705, 0.5528], ["N", 0.8292, 0.499, 0.5524], ["N", 0.9979, 0.8364, 0.5537], ["N", 0.9993, 0.3345, 0.5529], ["Ga", 0.1641, 0.6673, 0.5133], ["Ga", 0.3323, 0.0007, 0.5141], ["Ga", 0.1655, 0.1671, 0.5144], ["Ga", 0.3309, 0.4989, 0.5111], ["Ga", 0.5022, 0.8357, 0.5128], ["Ga", 0.4997, 0.3298, 0.5125], ["Ga", 0.6702, 0.6704, 0.5123], ["Ga", 0.8326, 0.9974, 0.5138], ["Ga", 0.6652, 0.1676, 0.5132], ["Ga", 0.8322, 0.4996, 0.5138], ["Ga", 0.0001, 0.8343, 0.5144], ["Ga", 0.0015, 0.3348, 0.5132], ["N", 0.0, 0.5, 0.5002], ["N", 0.1667, 0.8333, 0.5002], ["N", 0.0, 0.0, 0.5002], ["N", 0.1667, 0.3333, 0.5002], ["N", 0.3333, 0.6667, 0.5002], ["N", 0.3333, 0.1667, 0.5002], ["N", 0.5, 0.5, 0.5002], ["N", 0.6667, 0.8333, 0.5002], ["N", 0.5, 0.0, 0.5002], ["N", 0.6667, 0.3333, 0.5002], ["N", 0.8333, 0.6667, 0.5002], ["N", 0.8333, 0.1667, 0.5002], ["Ga", 0.0, 0.5, 0.4608], ["Ga", 0.1667, 0.8333, 0.4608], ["Ga", 0.0, 0.0, 0.4608], ["Ga", 0.1667, 0.3333, 0.4608], ["Ga", 0.3333, 0.6667, 0.4608], ["Ga", 0.3333, 0.1667, 0.4608], ["Ga", 0.5, 0.5, 0.4608], ["Ga", 0.6667, 0.8333, 0.4608], ["Ga", 0.5, 0.0, 0.4608], ["Ga", 0.6667, 0.3333, 0.4608], ["Ga", 0.8333, 0.6667, 0.4608], ["Ga", 0.8333, 0.1667, 0.4608], ["N", 0.1667, 0.6667, 0.4479], ["N", 0.3333, 1.0, 0.4479], ["N", 0.1667, 0.1667, 0.4479], ["N", 0.3333, 0.5, 0.4479], ["N", 0.5, 0.8333, 0.4479], ["N", 0.5, 0.3333, 0.4479], ["N", 0.6667, 0.6667, 0.4479], ["N", 0.8333, 1.0, 0.4479], ["N", 0.6667, 0.1667, 0.4479], ["N", 0.8333, 0.5, 0.4479], ["N", 0.0, 0.8333, 0.4479], ["N", 1.0, 0.3333, 0.4479], ["Ga", 0.1667, 0.6667, 0.4084], ["Ga", 0.3333, 1.0, 0.4084], ["Ga", 0.1667, 0.1667, 0.4084], ["Ga", 0.3333, 0.5, 0.4084], ["Ga", 0.5, 0.8333, 0.4084], ["Ga", 0.5, 0.3333, 0.4084], ["Ga", 0.6667, 0.6667, 0.4084], ["Ga", 0.8333, 1.0, 0.4084], ["Ga", 0.6667, 0.1667, 0.4084], ["Ga", 0.8333, 0.5, 0.4084], ["Ga", 0.0, 0.8333, 0.4084], ["Ga", 1.0, 0.3333, 0.4084], ["N", 0.0, 0.5, 0.3955], ["N", 0.1667, 0.8333, 0.3955], ["N", 0.0, 0.0, 0.3955], ["N", 0.1667, 0.3333, 0.3955], ["N", 0.3333, 0.6667, 0.3955], ["N", 0.3333, 0.1667, 0.3955], ["N", 0.5, 0.5, 0.3955], ["N", 0.6667, 0.8333, 0.3955], ["N", 0.5, 0.0, 0.3955], ["N", 0.6667, 0.3333, 0.3955], ["N", 0.8333, 0.6667, 0.3955], ["N", 0.8333, 0.1667, 0.3955], ["Ga", 0.0, 0.5, 0.3561], ["Ga", 0.1667, 0.8333, 0.3561], ["Ga", 0.0, 0.0, 0.3561], ["Ga", 0.1667, 0.3333, 0.3561], ["Ga", 0.3333, 0.6667, 0.3561], ["Ga", 0.3333, 0.1667, 0.3561], ["Ga", 0.5, 0.5, 0.3561], ["Ga", 0.6667, 0.8333, 0.3561], ["Ga", 0.5, 0.0, 0.3561], ["Ga", 0.6667, 0.3333, 0.3561], ["Ga", 0.8333, 0.6667, 0.3561], ["Ga", 0.8333, 0.1667, 0.3561], ["N", 0.1667, 0.6667, 0.3432], ["N", 0.3333, 1.0, 0.3432], ["N", 0.1667, 0.1667, 0.3432], ["N", 0.3333, 0.5, 0.3432], ["N", 0.5, 0.8333, 0.3432], ["N", 0.5, 0.3333, 0.3432], ["N", 0.6667, 0.6667, 0.3432], ["N", 0.8333, 1.0, 0.3432], ["N", 0.6667, 0.1667, 0.3432], ["N", 0.8333, 0.5, 0.3432], ["N", 0.0, 0.8333, 0.3432], ["N", 1.0, 0.3333, 0.3432], ["H", 0.3333, 1.0, 0.3226], ["H", 0.1667, 0.1667, 0.3226], ["H", 0.3333, 0.5, 0.3226], ["H", 0.5, 0.8333, 0.3226], ["H", 0.6667, 0.6667, 0.3226], ["H", 0.6667, 0.1667, 0.3226], ["H", 0.8333, 0.5, 0.3226], ["H", 0.0, 0.8333, 0.3226], ["H", 1.0, 0.3333, 0.3226], ["Ga", 0.0002, 0.4965, 0.0004], ["Ga", 0.1692, 0.8259, 0.9988], ["Ga", 0.0029, 0.9964, 0.9983], ["Ga", 0.1746, 0.3325, 0.999], ["Ga", 0.3456, 0.6717, 0.001], ["Ga", 0.3354, 0.1589, 0.0004], ["Ga", 0.5004, 0.4998, 0.0092], ["Ga", 0.6763, 0.8311, 0.9966], ["Ga", 0.5041, 0.9997, 0.9944], ["Ga", 0.6643, 0.3402, 0.9957], ["Ga", 0.8332, 0.6613, 0.0098], ["Ga", 0.8383, 0.1653, 0.9967], ["N", 0.1712, 0.6627, 0.0129], ["N", 0.3354, 0.991, 0.0124], ["N", 0.1695, 0.163, 0.0126], ["N", 0.3343, 0.4997, 0.0148], ["N", 0.5138, 0.8401, 0.0118], ["N", 0.5014, 0.3328, 0.0138], ["N", 0.6682, 0.6663, 0.0149], ["N", 0.8371, 0.9986, 0.0117], ["N", 0.6691, 0.1718, 0.0092], ["N", 0.8322, 0.4939, 0.0142], ["N", 0.0026, 0.829, 0.0132], ["N", 0.0052, 0.3307, 0.0121], ["Ga", 0.1673, 0.6665, 0.0519], ["Ga", 0.3346, 0.9978, 0.0513], ["Ga", 0.167, 0.1665, 0.0516], ["Ga", 0.3301, 0.4997, 0.0536], ["Ga", 0.5029, 0.8363, 0.051], ["Ga", 0.5005, 0.3304, 0.053], ["Ga", 0.6666, 0.6695, 0.0544], ["Ga", 0.8338, 0.0005, 0.0509], ["Ga", 0.6665, 0.1663, 0.0497], ["Ga", 0.8327, 0.4955, 0.0533], ["Ga", 0.0041, 0.8367, 0.0529], ["Ga", 0.0, 0.3317, 0.0513], ["N", 0.0, 0.5, 0.0652], ["N", 0.1667, 0.8333, 0.0652], ["N", 0.0, 0.0, 0.0652], ["N", 0.1667, 0.3333, 0.0652], ["N", 0.3333, 0.6667, 0.0652], ["N", 0.3333, 0.1667, 0.0652], ["N", 0.5, 0.5, 0.0652], ["N", 0.6667, 0.8333, 0.0652], ["N", 0.5, 0.0, 0.0652], ["N", 0.6667, 0.3333, 0.0652], ["N", 0.8333, 0.6667, 0.0652], ["N", 0.8333, 0.1667, 0.0652], ["Ga", 0.0, 0.5, 0.1047], ["Ga", 0.1667, 0.8333, 0.1047], ["Ga", 0.0, 0.0, 0.1047], ["Ga", 0.1667, 0.3333, 0.1047], ["Ga", 0.3333, 0.6667, 0.1047], ["Ga", 0.3333, 0.1667, 0.1047], ["Ga", 0.5, 0.5, 0.1047], ["Ga", 0.6667, 0.8333, 0.1047], ["Ga", 0.5, 0.0, 0.1047], ["Ga", 0.6667, 0.3333, 0.1047], ["Ga", 0.8333, 0.6667, 0.1047], ["Ga", 0.8333, 0.1667, 0.1047], ["N", 0.1667, 0.6667, 0.1176], ["N", 0.3333, 1.0, 0.1176], ["N", 0.1667, 0.1667, 0.1176], ["N", 0.3333, 0.5, 0.1176], ["N", 0.5, 0.8333, 0.1176], ["N", 0.5, 0.3333, 0.1176], ["N", 0.6667, 0.6667, 0.1176], ["N", 0.8333, 1.0, 0.1176], ["N", 0.6667, 0.1667, 0.1176], ["N", 0.8333, 0.5, 0.1176], ["N", 0.0, 0.8333, 0.1176], ["N", 1.0, 0.3333, 0.1176], ["Ga", 0.1667, 0.6667, 0.157], ["Ga", 0.3333, 1.0, 0.157], ["Ga", 0.1667, 0.1667, 0.157], ["Ga", 0.3333, 0.5, 0.157], ["Ga", 0.5, 0.8333, 0.157], ["Ga", 0.5, 0.3333, 0.157], ["Ga", 0.6667, 0.6667, 0.157], ["Ga", 0.8333, 1.0, 0.157], ["Ga", 0.6667, 0.1667, 0.157], ["Ga", 0.8333, 0.5, 0.157], ["Ga", 0.0, 0.8333, 0.157], ["Ga", 1.0, 0.3333, 0.157], ["N", 0.0, 0.5, 0.1699], ["N", 0.1667, 0.8333, 0.1699], ["N", 0.0, 0.0, 0.1699], ["N", 0.1667, 0.3333, 0.1699], ["N", 0.3333, 0.6667, 0.1699], ["N", 0.3333, 0.1667, 0.1699], ["N", 0.5, 0.5, 0.1699], ["N", 0.6667, 0.8333, 0.1699], ["N", 0.5, 0.0, 0.1699], ["N", 0.6667, 0.3333, 0.1699], ["N", 0.8333, 0.6667, 0.1699], ["N", 0.8333, 0.1667, 0.1699], ["Ga", 0.0, 0.5, 0.2094], ["Ga", 0.1667, 0.8333, 0.2094], ["Ga", 0.0, 0.0, 0.2094], ["Ga", 0.1667, 0.3333, 0.2094], ["Ga", 0.3333, 0.6667, 0.2094], ["Ga", 0.3333, 0.1667, 0.2094], ["Ga", 0.5, 0.5, 0.2094], ["Ga", 0.6667, 0.8333, 0.2094], ["Ga", 0.5, 0.0, 0.2094], ["Ga", 0.6667, 0.3333, 0.2094], ["Ga", 0.8333, 0.6667, 0.2094], ["Ga", 0.8333, 0.1667, 0.2094], ["N", 0.1667, 0.6667, 0.2223], ["N", 0.3333, 1.0, 0.2223], ["N", 0.1667, 0.1667, 0.2223], ["N", 0.3333, 0.5, 0.2223], ["N", 0.5, 0.8333, 0.2223], ["N", 0.5, 0.3333, 0.2223], ["N", 0.6667, 0.6667, 0.2223], ["N", 0.8333, 1.0, 0.2223], ["N", 0.6667, 0.1667, 0.2223], ["N", 0.8333, 0.5, 0.2223], ["N", 0.0, 0.8333, 0.2223], ["N", 1.0, 0.3333, 0.2223], ["H", 0.3333, 1.0, 0.2428], ["H", 0.1667, 0.1667, 0.2428], ["H", 0.3333, 0.5, 0.2428], ["H", 0.5, 0.8333, 0.2428], ["H", 0.6667, 0.6667, 0.2428], ["H", 0.6667, 0.1667, 0.2428], ["H", 0.8333, 0.5, 0.2428], ["H", 0.0, 0.8333, 0.2428], ["H", 1.0, 0.3333, 0.2428], ["Sr", 0.5385, 0.4861, 0.6199], ["O", 0.8588, 0.1694, 0.9602], ["O", 0.5913, 0.7654, 0.6034], ["Pr", 0.1879, 0.6239, 0.6289], ["O", 0.7533, 0.6597, 0.8651], ["O", 0.9846, 0.4909, 0.6029], ["O", 0.7693, 0.4461, 0.8232], ["O", 0.0157, 0.9736, 0.9627], ["O", 0.1508, 0.0112, 0.6492], ["O", 0.3176, 0.1856, 0.8277], ["Pr", 0.046, 0.2487, 0.7569], ["Pr", 0.8361, 0.1704, 0.6882], ["O", 0.1345, 0.4777, 0.6632], ["O", 0.6264, 0.9323, 0.6832], ["Pr", 0.2555, 0.685, 0.7585], ["O", 0.2781, 0.4044, 0.8623], ["Pr", 0.1145, 0.75, 0.882], ["Pr", 0.3524, 0.0415, 0.6296], ["O", 0.0202, 0.3537, 0.7203], ["O", 0.0476, 0.3128, 0.8242], ["O", 0.1295, 0.7142, 0.7949], ["O", 0.1688, 0.84, 0.6043], ["Pr", 0.7986, 0.3473, 0.7414], ["O", 0.2775, 0.1922, 0.9215], ["Pr", 0.9701, 0.8049, 0.6295], ["Pr", 0.985, 0.7925, 0.7499], ["O", 0.7403, 0.0926, 0.7339], ["O", 0.5259, 0.3731, 0.8816], ["O", 0.8764, 0.284, 0.7779], ["Pr", 0.1807, 0.5705, 0.9398], ["O", 0.3584, 0.3552, 0.6614], ["O", 0.0385, 0.1299, 0.8862], ["Pr", 0.5893, 0.0188, 0.7723], ["O", 0.7007, 0.7856, 0.9622], ["O", 0.2186, 0.4674, 0.775], ["Pr", 0.3911, 0.9051, 0.7], ["O", 0.6762, 0.4978, 0.6547], ["O", 0.6472, 0.8582, 0.8866], ["Pr", 0.2221, 0.943, 0.8143], ["O", 0.3826, 0.9387, 0.7493], ["Pr", 0.989, 0.4735, 0.8094], ["O", 0.9215, 0.9144, 0.7202], ["Pr", 0.5432, 0.2861, 0.8078], ["O", 0.5254, 0.5392, 0.818], ["Pr", 0.5135, 0.5751, 0.8722], ["Sr", 0.7898, 0.6727, 0.8171], ["Pr", 0.8849, 0.8955, 0.8772], ["O", 0.0401, 0.1756, 0.6744], ["O", 0.0104, 0.642, 0.651], ["Pr", 0.2878, 0.1848, 0.8752], ["O", 0.499, 0.9773, 0.9574], ["O", 0.2767, 0.6565, 0.7117], ["Pr", 0.0549, 0.1621, 0.9348], ["O", 0.389, 0.1677, 0.9662], ["O", 0.7574, 0.245, 0.888], ["Pr", 0.5425, 0.3771, 0.6895], ["O", 0.3263, 0.2045, 0.6031], ["O", 0.2086, 0.2287, 0.7257], ["O", 0.3688, 0.8555, 0.6513], ["O", 0.9864, 0.0152, 0.6047], ["Pr", 0.5436, 0.8027, 0.9323], ["Pr", 0.8182, 0.3241, 0.9341], ["Pr", 0.3455, 0.1424, 0.7483], ["O", 0.4895, 0.049, 0.8156], ["Sr", 0.6817, 0.8349, 0.7217], ["O", 0.9811, 0.5792, 0.7429], ["O", 0.045, 0.87, 0.8468], ["O", 0.3333, 0.9983, 0.8834], ["O", 0.9173, 0.5673, 0.9118], ["Pr", 0.125, 0.038, 0.6952], ["O", 0.1481, 0.8003, 0.962], ["Pr", 0.1476, 0.222, 0.6331], ["O", 0.2124, 0.4167, 0.602], ["Pr", 0.7703, 0.4545, 0.8725], ["O", 0.5079, 0.7746, 0.7626], ["O", 0.5014, 0.5177, 0.7179], ["Pr", 0.0415, 0.3349, 0.871], ["O", 0.396, 0.1246, 0.6987], ["Pr", 0.8091, 0.4045, 0.6376], ["O", 0.6713, 0.4064, 0.961], ["O", 0.1456, 0.9932, 0.7745], ["Pr", 0.3095, 0.9871, 0.9343], ["Pr", 0.5166, 0.564, 0.7656], ["O", 0.399, 0.3263, 0.7776], ["O", 0.7561, 0.1682, 0.6436], ["Pr", 0.44, 0.382, 0.9429], ["Pr", 0.2787, 0.3696, 0.8152], ["O", 0.2889, 0.7616, 0.9123], ["O", 0.3758, 0.6624, 0.9658], ["O", 0.015, 0.8588, 0.9095], ["O", 0.977, 0.5052, 0.9645], ["Sr", 0.5605, 0.0271, 0.8689], ["O", 0.4968, 0.995, 0.602], ["O", 0.6371, 0.3338, 0.6038], ["O", 0.0399, 0.3617, 0.9184], ["O", 0.4621, 0.5739, 0.9179], ["Pr", 0.0447, 0.5855, 0.6963], ["Pr", 0.9193, 0.722, 0.9457], ["O", 0.7574, 0.6822, 0.768], ["O", 0.5808, 0.2314, 0.7637], ["O", 0.1384, 0.8305, 0.7085], ["O", 0.7913, 0.3672, 0.6921], ["Pr", 0.2484, 0.4234, 0.6976], ["Pr", 0.6039, 0.9326, 0.6365], ["O", 0.2212, 0.3479, 0.9632], ["O", 0.7969, 0.6506, 0.6017], ["O", 0.0222, 0.5377, 0.8573]]}, "definitions": "The barrier for holes is the channel's valence edge less the insulator's, and that for electrons is the insulator's conduction edge less the channel's. By our own rule, the glass's valence edge passes over one filled level for every 20 anions, which in oxides usually puts it 0.2 to 0.7 eV under the highest, and with nitrogen can put it further. Its conduction edge passes over up to as many empty levels that are spread over fewer than ten atoms.", "notes_on_the_results": {"caveats": ["Half or more of this design's stacks partly crystallised, so its mean barriers aren't those of a wholly amorphous insulator."]}, "run_times": ["r²SCAN and HSE06 on the channel's crystal in our DFT code (4 atoms): 11 s on 16 vCPUs (Intel Xeon).", "melt, quench and vibrations of the glass with PET-MAD, 6 runs (93 atoms): 1,177 to 1,280 s each on 4 vCPUs (Intel Xeon).", "r²SCAN relaxation of the glass in our DFT code, 6 runs (93 atoms): 318 to 1,012 s each on 16 vCPUs (AMD EPYC, Intel Xeon).", "levels of the glass in our DFT code, once with HSE06 and twice with dielectric-dependent PBE0, 6 runs (93 atoms): 207 to 689 s each on 16 vCPUs (AMD EPYC, Intel Xeon).", "melt and quench of the insulator on the channel with PET-MAD, 10 runs (275 atoms): 645 to 2,006 s each on 16 vCPUs (AMD EPYC, Intel Xeon).", "r²SCAN relaxation of the stack in our DFT code, 10 runs (365 atoms): 609 to 1,443 s each on 16 vCPUs (AMD EPYC, Intel Xeon)."]}